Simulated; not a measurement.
{"formula": "AgMnF4", "space_group": "I4_1md", "property": "electric field gradients and quadrupole couplings", "method": {"name": "r²SCAN+U (U = 1.7 eV on Mn)", "program": "dft", "known_error": "In our tests on 74 crystals, none a known magnet or with a U, 83 quadrupole couplings lay typically 10% from the measured ones, but small ones can be far off, and in four salts with nearly degenerate d orbitals Fe's Mössbauer splittings were mostly 1.6 to 3 times too large."}, "notes": ["The gradients are for atoms at rest. Vzz is the tensor's principal value of largest size. A coupling is the size of eQVzz/h, for the isotope's tabulated quadrupole moment Q (Stone, IAEA, INDC(NDS)-0833, 2021). A site's number counts its element's sites in the structure's order.", "The gradients are those of the magnetic state, whose order, uneven filling of the orbitals or slight distortion can give a site a gradient or an asymmetry that the structure's symmetry forbids. Where it makes a site's atoms differ, the largest is given. An NQR line leaves out the hyperfine field of that order, which would split it.", "The remaining notes are on the crystal's structure and ground state.", "In our tests on five chlorides and bromides, the gap in r²SCAN with a U was up to 1.5 eV too narrow. We have tested no fluoride, whose gap may be several eV too narrow.", "r²SCAN+U can choose the wrong magnetic order, or give one to a crystal that really has none."], "caution": "Some of these results are doubtful; see the notes after them.", "values": {"sites": {"Ag": {"Vzz_1e21_V_per_m2": 7.73, "asymmetry": 0.1}, "Mn": {"Vzz_1e21_V_per_m2": -0.74, "asymmetry": 0.84, "Vzz_axis": "along c", "isotope": "55Mn", "quadrupole_coupling_size_MHz": 5.9, "highest_NQR_line_MHz": 1.6}, "F1": {"Vzz_1e21_V_per_m2": 10.4, "asymmetry": 0.28}, "F2": {"Vzz_1e21_V_per_m2": 12.3, "asymmetry": 0.3}}}, "structure": {"cell": {"a": 7.031, "c": 6.934}, "sites": [["Ag", "4a", 0, 0, 0], ["Mn", "4a", 0, 0, 0.5019], ["F", "8b", 0, 0.317, 0.5524], ["F", "8b", 0, 0.3175, 0.9414]], "relaxed_in": "r²SCAN+U (U = 1.7 eV on Mn)", "starting_structure": "a calculated one from the Open Quantum Materials Database"}, "ground_state": {"method": "r²SCAN+U", "program": "dft", "energy_above_hull_meV_per_atom": 40, "magnetic_order": "ferromagnetic"}, "notes_on_the_results": {"notes": ["By Löwdin's projections, Mn's d orbitals hold 4.88 electrons, and dxy + dx²−y² − (dxz + dyz)/2 − dz² is +0.20, with z along the axis of Vzz. These counts move charge from anions to cations, so they compare only between sites with like neighbours, and to about 0.03 electron. A positive imbalance makes Vzz more positive, but uneven p orbitals, which aren't counted, often outweigh it.", "Where the asymmetry is near 1, Vzz's sign and axis say little.", "The remaining notes are on the crystal's structure and ground state.", "The crystal lies 40 meV per atom above another structure of this formula, one from our own calculations in space group P2_1/c.", "The electrons with a U may settle in several states, and this is the lowest that a search found in this cell."]}, "run_times": {"this_property": ["r²SCAN+U single point with electric field gradients (12 atoms, 256 k-points, spin-polarised): 59 s on 4 vCPUs (AMD EPYC).", "r²SCAN+U single point (12 atoms, 256 k-points, spin-polarised): 57 s on 4 vCPUs (AMD EPYC).", "Together these used 7.7 vCPU-minutes."]}}